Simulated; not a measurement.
{"formula": "KAt", "space_group": "Fm-3m", "property": "refractive index and optical absorption", "method": {"name": "r²SCAN with spin–orbit coupling, by independent particles, with the shift that would give HSE06's gap without the coupling, and without excitons, local fields or phonons", "program": "dft", "known_error": "In our tests it missed 15 measured gaps of compounds of Tl, Pb or Bi by 0.4 eV on average, mostly too low, and eight refractive indices were 4% too high."}, "notes": ["Each transition is smeared by 0.1 eV, which limits how well an onset is placed.", "The onsets rest on HSE06's gap, which is too narrow in such halides, and leave out excitons, which lower a real edge and so take back part of that error. In our tests on five, that gap lay from 1.5 eV under the measured edge of absorption to 0.3 above it.", "The remaining notes are on the crystal's structure and ground state.", "Nearly all the compounds of At from which the hull is built are copies of like elements' compounds, so a missing competing phase is likelier than usual.", "Spin–orbit coupling, left out unless a result names it, is strong in At. In our r²SCAN tests it raised four astatides' formation energies by 0.2 eV per At atom, lowered KAtF₄'s by as much, and narrowed the astatides' gaps by up to 0.9 eV.", "The gap in r²SCAN+rVV10 is typically 20 to 30% too narrow, by our tests.", "With spin–orbit coupling a gap in r²SCAN+rVV10 is usually too narrow, so it needn't be nearer the real one than the gap without."], "values": {"refractive_index_at_long_wavelengths": 1.85, "electronic_permittivity": 3.41, "refractive_index_at_589_nm": 1.92, "abbe_number": 14, "onset_of_direct_absorption_at_1_per_μm_eV": 3.1, "onset_above_band_gap_eV": 0.02, "onset_of_direct_absorption_at_10_per_μm_eV": 4.36, "direct_absorption_at_589_nm_per_μm": 0, "efficiency_of_an_ideal_solar_cell_0.5_μm_thick_by_direct_absorption_percent": 3.3}, "structure": {"cell": {"a": 7.18}, "sites": [["K", "4a", 0, 0, 0], ["At", "4b", 0.5, 0.5, 0.5]], "relaxed_in": "r²SCAN+rVV10", "starting_structure": "a guess, made by putting other elements into another crystal's structure, with its cell estimated from like compounds, by learned potentials and a fit to DFT's volumes"}, "ground_state": {"method": "r²SCAN+rVV10", "program": "dft", "energy_above_hull_meV_per_atom": 0, "magnetic_order": "none"}, "notes_on_the_results": {"notes": ["Every transition is moved up by 0.28 eV, which without the coupling would make the least direct gap 3.94 eV, as in HSE06. The coupling narrows r²SCAN's least direct gap by 0.85 eV, to 2.80 eV, which the shift makes 3.09 eV. It narrows r²SCAN's band gap by 0.85 eV, and the same change turns the 3.94 eV in HSE06 into 3.09 eV.", "Up to 10 eV, the mean ε₂, smoothed by 0.1 eV, has peaks of 5.4 at 6.0 eV, 4.5 at 7.6 eV and 3.8 at 8.3 eV.", "Sunlight (AM1.5G) offers 1.4 mA/cm² above the band gap of 3.09 eV, of which a film 500 nm thick on a mirror, with no reflection at its front, absorbs 1.3. With only the radiative loss of a perfect absorber with that gap, a film's efficiency would be 3.3%.", "Without the coupling, by the same functional and shift, absorption would reach 1 per μm at 3.94 eV, which is at its band gap of 3.94 eV; the index at 589 nm would be 1.87; the Abbe number would be 20.1; a film's efficiency would be 0.0%."]}, "run_times": {"this_property": ["r²SCAN single point, 2 runs (2 atoms): 2 s (5×5×5 k-mesh) and 4 s (432 k-points) on 4 vCPUs (Intel Xeon).", "r²SCAN single point with band energies, 2 runs (2 atoms, 5×5×5 k-mesh): 2 s (bands at 2 k-points) and 4 s (bands at 29 k-points) on 4 vCPUs (Intel Xeon).", "HSE06 single point (2 atoms, 4×4×4 k-mesh): 6 s on 16 vCPUs (Intel Xeon).", "r²SCAN+SOC single point with band energies (2 atoms, 5×5×5 k-mesh, with a search for the band edges over many further k-points): 9 s on 4 vCPUs (Intel Xeon).", "r²SCAN+SOC single point with independent-particle optics (2 atoms, 6×6×6 k-mesh, 36×36×36 k-mesh for the optics, 32 empty bands): 4.9 min on 16 vCPUs (Intel Xeon).", "r²SCAN single point with independent-particle optics (2 atoms, 6×6×6 k-mesh, 36×36×36 k-mesh for the optics, 16 empty bands): 42 s on 16 vCPUs (Intel Xeon).", "r²SCAN single point with independent-particle optics (2 atoms, 6×6×6 k-mesh, 16 empty bands, k·p interpolation between the k-points): 11 s on 4 vCPUs (Intel Xeon).", "Together these used 93 vCPU-minutes."]}}